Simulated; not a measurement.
{"formula": "K3La2CeO6", "space_group": "C2/m", "property": "magnetic ground state among collinear orders", "method": {"name": "r²SCAN+U (U = 1 eV on Ce)", "program": "dft", "known_error": "On oxides and halides of Ce and uranium we have tested it on only two measured magnets, which are too few to give its error."}, "notes": ["The moments are spins alone, and a site's is that within a sphere whose radius is about 0.4 of its atom's shortest bond.", "The electrons with a U may settle in several states, and this is the lowest that a search found in this cell. The moment on Ce is the spin alone, without the orbital moment, which opposes the spin and is usually larger.", "In our tests on UO₂, CeO₂ and CeF₃, the gap in r²SCAN+U was about 1 to 3 eV too narrow (against the measured gaps in Chen and Kaltsoyannis, J. Phys. Chem. C 126, 11426, 2022; Lukens et al., Chemical Science, 2023; and Itoh et al., Journal of Luminescence, 2009)."], "caution": "Some of these results are doubtful; see the notes after them.", "structure": {"cell": {"a": 6.404, "b": 11.092, "c": 6.572, "beta": 108.95}, "sites": [["K", "2a", 0, 0, 0], ["K", "4g", 0, 0.3346, 0], ["La", "4h", 0, 0.1667, 0.5], ["Ce", "2d", 0, 0.5, 0.5], ["O", "4i", 0.2344, 0, 0.6927], ["O", "8j", 0.2292, 0.3351, 0.693]], "relaxed_in": "r²SCAN+U (U = 1 eV on Ce)", "starting_structure": "a calculated one from the Alexandria database"}, "values": {"magnetic_order": "ferromagnetic", "kind_of_order_is_decided_in_this_method": false, "net_moment_μB_per_formula_unit": 1.0, "magnetisation_T": 0.053, "site_moments_μB": {"Ce": 0.93}, "list_of_orders": [{"order": "spins opposed in none of the Ce–Ce pairs at 6.40 Å and all at 6.57 Å", "energy_meV_per_magnetic_atom": 0.0}, {"order": "parallel spins", "energy_meV_per_magnetic_atom": 0}, {"order": "spins opposed in 2/3 of the Ce–Ce pairs at 6.40 Å and all at 6.57 Å", "energy_meV_per_magnetic_atom": 0.1}, {"order": "spins opposed in 2/3 of the Ce–Ce pairs at 6.40 Å and none at 6.57 Å", "energy_meV_per_magnetic_atom": 0.1}]}, "ground_state": {"method": "r²SCAN+U", "program": "dft", "energy_above_hull_meV_per_atom": 0}, "notes_on_the_results": {"notes": ["By their coarse meshes of k-points, the list's energies can be several meV off.", "The lowest orders that were compared lie within 1 meV per magnetic atom of each other, so in this method the crystal would order only below about 10 K, if at all, unless other pairs of spins couple more strongly.", "The magnetic order is undecided, since the lowest states are too close to rank with confidence. One of them has opposed spins and no net moment, and the values are for another.", "This is the lowest state found from seven collinear starts. The list's distances and energies, per Ce, are from rougher runs with fewer k-points, on the structure relaxed from parallel spins. With the full k-points, and relaxed only where that promised a gain, the best other state lies within 0.1 meV per Ce of it. The list leaves out the state without moments, which lies at +848."]}}